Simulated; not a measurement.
{"formula": "TaPd5", "space_group": "C2/m", "property": "relaxed structure and formation energy", "method": {"name": "r²SCAN", "program": "dft", "known_error": "On alloys and other crystals with few anions or none in our tests, it missed measured formation enthalpies by 0.05 eV per atom and volumes by 1.5% on average. Its competing phases and elements may have used any of our builds. Put on one zero, their energies agreed within 0.13 meV per atom in nine of ten, but about one magnetic run in fifty ended in another state."}, "notes": ["A learned potential took the relaxation's first steps, and DFT finished it. No distortion of lower symmetry was looked for, except any that an order of spins or orbitals brings, so the crystal may be unstable against one.", "The values with spin–orbit coupling rest on a further run, with no atom moved. All the others leave it out.", "The hull is built from a list of measured and predicted phases of these elements, in the same method. Most of those were relaxed by a learned potential and then loosely by DFT, which in a few left the potential's cell as it was.", "In our tests the cohesive energies of 22 transition metals missed by 0.4 eV per atom on average, and a compound carries its elements' errors in proportion.", "The states at the Fermi level are averaged over about 0.1 eV.", "A label such as Pd1 counts that element's sites, in the structure's order.", "The formation energy is relative to bcc Ta and fcc Pd (ferromagnetic in r²SCAN, unlike the real metal; the moments lower that metal by about 10 meV per Pd atom)."], "structure": {"cell": {"a": 4.821, "b": 8.371, "c": 4.763, "beta": 109.25}, "sites": [["Ta", "2a", 0, 0, 0], ["Pd", "2d", 0, 0.5, 0.5], ["Pd", "4g", 0, 0.3341, 0], ["Pd", "4h", 0, 0.1638, 0.5]], "relaxed_in": "r²SCAN", "before_relaxation": {"source": "a calculated one from the Alexandria database", "space_group": "C2/m", "cell": {"a": 4.857, "b": 8.459, "c": 4.807, "beta": 109.14}, "sites": [["Ta", "2a", 0, 0, 0], ["Pd", "2d", 0, 0.5, 0.5], ["Pd", "4g", 0, 0.3342, 0], ["Pd", "4h", 0, 0.1636, 0.5]]}}, "values": {"formation_energy_eV_per_atom": -0.334, "energy_above_hull_meV_per_atom": 66, "cohesive_energy_eV_per_atom": 5.08, "band_gap_eV": 0.0, "states_at_fermi_level_per_eV_per_atom": 0.67, "unenhanced_sommerfeld_coefficient_mJ_per_K2_per_mol_of_atoms": 1.57, "density_g_per_cm3": 13.05, "volume_Å3_per_atom": 15.12, "magnetic_order": "none", "formation_energy_with_spin_orbit_eV_per_atom": -0.334, "band_gap_with_spin_orbit_eV": 0.0, "states_at_fermi_level_with_spin_orbit_per_eV_per_atom": 0.68, "dimensions_of_bonding": 3, "is_polar": false, "nearest_neighbours_Å": {"Pd–Pd": 2.74, "Ta–Pd": 2.75}, "neighbours": {"Ta": "12 Pd at 2.75 to 2.80 Å [cuboctahedron]", "Pd1": "10 Pd (4 at 2.76, 4 at 2.77 and 2 at 2.81 Å) and 2 Ta at 2.77 Å [cuboctahedron]", "Pd2": "9 Pd at 2.76 to 2.79 Å and 3 Ta (2 at 2.78 and 1 at 2.80 Å) [cuboctahedron]", "Pd3": "10 Pd at 2.74 to 2.81 Å and 2 Ta at 2.75 Å [cuboctahedron]"}, "lowest_mixture_of_other_formulas": [{"formula": "TaPd8", "space_group": "I4/mmm", "share_of_atoms": 0.6, "formation_energy_eV_per_atom": -0.328, "structure_is_from": "OQMD"}, {"formula": "TaPd3", "space_group": "I4/mmm", "share_of_atoms": 0.4, "formation_energy_eV_per_atom": -0.481, "structure_is_from": "the Materials Project"}], "energy_above_that_mixture_meV_per_atom": 55}, "notes_on_the_results": {"notes": ["The crystal lies 66 meV per atom above another structure of this formula, one from Alexandria in space group Cmmm. That structure has a formation energy of −0.400 eV per atom and 15.2 Å³ per atom, and is listed with 6 atoms in its primitive cell. On its own mesh of k-points, that structure's gap is zero in r²SCAN.", "No lower state came from starting with parallel or opposed spins."]}, "run_times": {"relaxation_and_ground_state": ["The learned potential PET-MAD, first guess at the structure, which DFT may not use (6 atoms): 10 s on 4 vCPUs (AMD EPYC).", "r²SCAN single point, 9 runs (6 atoms): from 6 s (360 k-points, light settings) to 42 s (360 k-points, spin-polarised, light settings) on 4 vCPUs, summing to 2.1 min.", "r²SCAN single point, 4 runs (12 atoms, spin-polarised, light settings): from 10 s (210 k-points) to 42 s (256 k-points) on 16 vCPUs, summing to 85 s.", "r²SCAN relaxation, 2 runs (6 atoms): 7 s (8×8×8 k-mesh, 6 steps) and 14 s (972 k-points, 4 steps) on 16 vCPUs.", "r²SCAN single point with band energies (6 atoms, 8×8×8 k-mesh, bands at 654 k-points): 6 s on 16 vCPUs (AMD EPYC).", "r²SCAN single point with density of states (6 atoms, 6×6×6 k-mesh, 12×12×12 k-mesh for the density of states): 9 s on 16 vCPUs (Intel Xeon).", "r²SCAN+SOC single point with density of states (6 atoms, 6×6×6 k-mesh, 12×12×12 k-mesh for the density of states): 15 s on 16 vCPUs (AMD EPYC).", "Together these used 45 vCPU-minutes."]}}